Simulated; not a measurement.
{"step": "WOF3* → WF3* + O*", "face": "tetragonal WSi₂(112)", "about": "Part of a network of reactions for the thermal atomic layer deposition of WSi2 on itself. The slab was cut from the crystal at rev-vdW-DF2's lattice (a = 3.226, c = 7.858 Å), and is 8.4 Å thick, with its lowest 57% of atoms held and Si outermost. In rev-vdW-DF2 it had the lowest surface energy of 19 endings of 9 low-index faces that aren't polar, each in its smallest cell, at chemical potentials midway between those of the film's equilibria with its two neighbouring solids. In rev-vdW-DF2's tests of this slab with Cl, CO and an adatom, a finer k-mesh than the energies' moved an energy of adsorption by up to 0.005 eV (0.3%), a wider cell (where the site was the same) by 0.04 eV (2.4%), and more held layers by 0.09 eV (5.5%), where the percentages are of those energies' mean size. Its outer atoms shift off their symmetric places, in patterns that lie within 0.02 eV a cell of one another. The film is taken to be this form of the crystal, though it may grow in another, or be amorphous.", "method": "Plane-wave PAW DFT in our DFT code. rev-vdW-DF2 made the structures and vibrations, from starts that learned potentials proposed, and r²SCAN+rVV10, optB88-vdW and RPBE are single points on those structures. optB88-vdW is close kin to rev-vdW-DF2, so their agreement shows little, and RPBE has no dispersion, so it binds large fragments too weakly. A star marks what is adsorbed. Each fragment is alone in its cell on a clean face, where a film that grows is crowded and rough. Energies are electronic, with no zero-point energy unless they say so. The slab is W24Si60, with its lowest 48 atoms held, in a cell of 1.24 nm² by 25 Å, with a dipole correction. Its k-mesh is 2×2 shifted for structures and 3×3 for energies, which are extrapolated from a Gaussian smearing of 0.2 eV. Each energy had a search for lower electronic states. rev-vdW-DF2's also tested for a magnet, and the other methods have spin only where it found one. Wavenumbers are with the slab held still, so by the reduced mass the stretch of a bond to one of its atoms is too low, by up to about half where that atom is much the lighter. Reactants and products are each at their lowest found, and apart, from runs that aren't among those timed here. Atoms count as bonded within 1.22 times the sum of their covalent radii plus 0.1 Å, and hollows of different stacking aren't told apart.", "search": "The learned potential PET-MAD began 18 scans and 40 guesses with the bonds half made, and refined the lowest, which it also tried at 24 other places. Another learned potential climbed from 32 copies of the lowest tops. DFT tried 3 of the lowest paths, and a lower one may exist. Moves between sites and conformers are taken to be faster than the step. One calculator jumped between all these structures, which is the likely cause of any warning on its trajectory's energy.", "known_errors": ["Against 15 barriers of small molecules on Ru, Rh, Ir and NiAl, derived from measurements (three are those of functionals that match molecular beams, one of them RPBE), the mean absolute error was 0.41 eV (46% of the mean size) in rev-vdW-DF2, 0.50 (55%) in r²SCAN+rVV10, 0.35 (39%) in optB88-vdW and 0.16 (18%) in RPBE. On average rev-vdW-DF2 put the 7 from the gas 0.56 eV (77%) too low, the 5 splittings on the surface 0.29 eV (31%) too low and the 3 recombinations 0.28 eV (22%) too high. In rev-vdW-DF2, 29 differences between them of over 0.2 eV (0.87 on average) were 58% off, and 86% had the right sign. So rev-vdW-DF2 missed our pass mark (0.2 eV and 25%, with differences under 50% off and 85% right in sign). RPBE met it. Trends between faces are barely tested. No measured case had a halogen, a precursor or a large ligand, or was on Mo or a silicide.", "In all 26 whole reactions that were checked against tabulated enthalpies (of metal halides, carbonyls and RuO₄), all four methods put the way from the gaseous precursor to the film too far uphill, by a mean 1.6 to 1.9 eV a molecule (47% to 57% of the mean size). Their spread doesn't show this error, and how it's shared among the steps is unknown.", "A random 162 steps were searched again on PET-MAD alone, about three times as hard and from another seed. In rev-vdW-DF2 its top was over 0.1 eV lower (about 14% of a typical barrier) in 24, and that much higher in 11. Only 10 of the lower ones were converged saddles that lead to the products, and those were at most 0.5 eV lower.", "As a test of the program alone, VASP made r²SCAN+rVV10 single points on the same structures for 1099 steps of smaller fragments without spin. Its barriers differed from our DFT code's by a mean 0.004 eV (0.6% of their mean size), and by at most 0.03."], "outcome": "The top is a saddle that was converged on DFT's forces, with a negative curvature along its mode. DFT relaxations from its two sides gave the structures before and after it. Those could stop at 0.05 eV/Å, so either may be a shelf and no true minimum.", "top_above_the_reactants_eV": {"rev-vdW-DF2": 1.41, "r²SCAN+rVV10": 1.48, "optB88-vdW": 1.36, "RPBE": 1.46, "range": "0.12 eV, 8% of their mean size (0.12 eV without RPBE)"}, "reaction_energy_eV": {"rev-vdW-DF2": 0.64, "r²SCAN+rVV10": 0.53, "optB88-vdW": 0.7, "RPBE": 0.77, "range": "0.24 eV, 36% of their mean size (0.17 eV without RPBE)", "signs": "agree"}, "rates": {"about": "By transition-state theory, at kT/h over the highest in free energy of the top and the two sides, with no tunnelling, diffusion or count of equivalent paths. Where two fragments meet, a constant is per site, and is to be multiplied by both coverages. The adsorbate's atoms vibrate harmonically on a rigid slab, with imaginary modes and those under 50 cm⁻¹ raised to that, which understates the entropy of what is loosely bound.", "°C": [200, 300, 400], "forward": {"rev-vdW-DF2_zero_point_change_to_the_top_eV": -0.02, "rev-vdW-DF2_prefactor_over_the_top_at_300_°C_per_s": "3.8e+12", "log10_rate_constant_per_s": {"rev-vdW-DF2": [-2.2, 0.4, 2.2], "r²SCAN+rVV10": [-3.0, -0.3, 1.7], "optB88-vdW": [-1.8, 0.8, 2.5], "RPBE": [-2.8, -0.1, 1.8], "range": [1.2, 1.1, 0.8], "range_without_RPBE": [1.2, 1.1, 0.8]}}, "backward": {"rev-vdW-DF2_zero_point_change_to_the_top_eV": -0.01, "rev-vdW-DF2_prefactor_over_the_top_at_300_°C_per_s": "7.8e+12", "log10_rate_constant_per_s": {"rev-vdW-DF2": [4.8, 6.2, 7.2], "r²SCAN+rVV10": [2.8, 4.6, 5.8], "optB88-vdW": [5.9, 7.1, 8.0], "RPBE": [5.6, 6.9, 7.8], "range": [3.1, 2.5, 2.2], "range_without_RPBE": [3.1, 2.5, 2.2]}}}, "in_rev-vdW-DF2": {"apart": {"WOF3*": "W to 2 Si and 1 W; F to 1 Si; O to 1 Si", "WF3*": "W to 5 Si and 2 W; F to 1 Si (×2)", "O*": "O to 2 Si"}, "along_the_path": {"before": {"eV_against_the_top_on_the_structures_mesh": -0.3, "parting_W1–O5_Å": 2.19, "bonded": "W to 2 Si and 1 W; O to 2 Si"}, "top": {"eV_against_the_top_on_the_structures_mesh": 0.0, "parting_W1–O5_Å": 2.78, "bonded": "W to 2 Si and 1 W; O to 2 Si"}, "after": {"eV_against_the_top_on_the_structures_mesh": -0.26, "parting_W1–O5_Å": 3.74, "bonded": "W to 2 Si and 1 W; O to 2 Si"}}, "at_the_top": {"bonds_to_the_slab_Å": {"W1–Si(s)": [2.48, 3.0], "W1–W(s)": [2.69], "O5–Si(s)": [1.73, 1.75]}, "own_bonds_Å": {"W1–F2": 1.92, "W1–F3": 1.85, "W1–F4": 1.9}, "bader_charge_e": -1.61, "bader_charges_e": {"W1": 1.83, "F2": -0.61, "F3": -0.6, "F4": -0.64, "O5": -1.6}, "work_function_eV": {"clean": 4.63, "with_it": 5.18}, "d_band_centre_of_the_bonded_atoms_when_clean_eV": -0.31, "largest_move_of_a_slab_atom_Å": 0.3, "wavenumbers_cm-1": "44i 74 87 123 134 140 159 213 220 248 488 544 561 588 640", "structure_Å": "W1 0.00 0.00 1.42; F2 -0.96 -0.90 2.82; F3 1.55 -0.55 2.28; F4 -0.83 1.61 2.00; O5 -2.67 0.04 0.68; W(s) 0.79 -0.06 -1.15; Si(s) -0.06 2.30 -0.51; Si(s) -0.52 -1.99 0.03; Si(s) -3.38 -1.16 -0.36; Si(s) -3.63 1.35 0.02"}}, "doubts": ["Some of these results are doubtful; see the notes after them."], "notes_on_the_results": {"doubts": ["O* moves distant atoms of the slab by up to 0.49 Å, so its energy may include a change of the face itself."]}, "run_times": ["a search for a fragment's poses with the learned potential PET-MAD (89 atoms): 938 s on 16 vCPUs (AMD EPYC).", "a search for a step's saddles with the learned potential PET-MAD (89 atoms): 1,823 s on 16 vCPUs (AMD EPYC).", "rev-vdW-DF2 search for a saddle and its ends in our DFT code, with the learned potential PET-MAD choosing the steps, 2 runs (89 atoms): 481 to 732 s each on 16 vCPUs (AMD EPYC).", "rev-vdW-DF2 relaxation of a slab in our DFT code (84 atoms): 26 s on 16 vCPUs (AMD EPYC).", "rev-vdW-DF2 single point on a slab in our DFT code, with a search for lower electronic states, 3 runs (84 to 89 atoms): 16 to 941 s each on 16 vCPUs (AMD EPYC, Intel Xeon).", "r²SCAN+rVV10 single point on a slab in our DFT code, with a search for lower electronic states, 2 runs (84 to 89 atoms): 82 to 194 s each on 16 vCPUs (AMD EPYC).", "optB88-vdW single point on a slab in our DFT code, with a search for lower electronic states, 2 runs (84 to 89 atoms): 29 to 81 s each on 16 vCPUs (AMD EPYC).", "RPBE single point on a slab in our DFT code, with a search for lower electronic states, 2 runs (84 to 89 atoms): 19 to 47 s each on 16 vCPUs (AMD EPYC).", "searches for saddles and their ends with a learned potential, and not DFT (89 atoms): 28 s on one shared H100.", "rev-vdW-DF2 force constants of an adsorbate by finite differences in our DFT code (89 atoms): 503 s on 16 vCPUs (AMD EPYC)."]}